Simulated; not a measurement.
{"material": "I4/mmm XeF₂(110) on R-3m GeSb₂Te₄(0001)", "family": "junctions of semiconductors and insulators", "design": {"substrate": "GeSb2Te4", "film": "XeF2", "fit": 1}, "method": "One abrupt interface between two stoichiometric slabs in vacuum, at 0 K, with the film strained to the substrate. Indices are on the axes of each space group's standard setting. Each crystal was relaxed beforehand in r²SCAN+rVV10 in VASP. The learned potential PET-MAD ranked its faces and endings, and with D3 chose the arrangement, and but for magnetic metals and some other magnets set the film's thinning and inner displacements and each slab's far face, which DFT holds as they are. r²SCAN+rVV10 in our DFT code (PAW, 480 eV, dipole correction) relaxed up to 6 Å on each side of the interface, and the same atoms of each slab alone, for up to three pairs of endings. The values are those of the pair with the highest work of separation less the cost of its two cuts, which is the potential's less what the bare slabs gain in DFT. Band edges are those of the unstrained bulk crystals in HSE06, plus any spin–orbit shift, lined up by the atoms' potentials in each slab's middle, and followed to the interface along any field there. The spin–orbit shifts of GeSb₂Te₄ are HSE06's own, on that build. They're how far the whole zone's edges move, against the mean potential, when the coupling is turned on. The spin–orbit shifts of XeF₂ are from r²SCAN in VASP.", "check_against_measurements": {"summary": "The valence offsets were compared with published measurements on 103 pairs, whatever face was measured, and the conduction offsets on 40, many of them derived from measured gaps. They were 0.91 and 0.93 eV off (root mean square). Half of the valence offsets were within 0.38 eV, but 19 missed by over 1 eV, and the worst by 3.9 eV. Sorted afterwards, those with a face that is said to be made neutral by a partly filled plane, or with a warning of a field, did no better than predicting no change, and those with a gap of over 6 eV were about 1.2 eV off. The work and the dipole are unchecked. About a fifth of the library was added after this comparison: most of its magnets, ordered alloys and semimetals, every crystal of over 24 atoms, and those with Pr, Nd or a noble gas.", "properties": {"valence offset": {"bar": "missed, with a mean error in a change of 0.92 eV, against a bar of 0.35 and 1.76 for predicting no change", "least_change_taken_as_resolved": "0.95 eV"}, "conduction offset": {"bar": "missed, with a mean error in a change of 0.70 eV, against a bar of 0.35 and 1.42 for predicting no change", "least_change_taken_as_resolved": "0.95 eV"}}}, "known_limit": "Our DFT code often warns that a k-mesh, which is shifted off Γ, lacks the crystal's symmetry. For 107 bulk crystals with that warning, the HSE06 gaps were within 0.1 eV of VASP's. Its effect on the slabs is untested.", "warnings": ["GeSb₂Te₄ is a small ordered cell, which stands for a crystal whose mixed atoms are usually disordered. Its gap and band edges may differ from a random one's by a few tenths of an eV.", "Nothing tests how far the two crystals would react in time, or whether this interface could be grown. Other faces, endings or oxygen contents can give very different values."], "caution": "Some of these results are doubtful; see the notes after them.", "substrate": {"formula": "GeSb2Te4", "space_group": "R-3m", "lattice_lengths_A": [4.26, 4.26, 41.25], "face": "(0001)", "cells_in_the_ending": 1, "outer_planes_before_relaxing": "Te, Sb at 1.7 Å", "on_the_relaxed_bare_face": "each element's outermost atom lies at a depth of 0.0 Å for Te, 1.7 Å for Sb and 5.4 Å for Ge", "hse06_gap_eV": 0.12, "r2scan_rvv10_gap_without_spin_orbit_coupling_eV": 0.31, "spin_orbit_coupling_included": true, "bare_ionisation_energy_eV": 4.59, "bare_electron_affinity_eV": 4.46}, "film": {"formula": "XeF2", "space_group": "I4/mmm", "lattice_lengths_A": [4.113, 4.113, 7.028], "face": "(110)", "cells_in_the_ending": 1, "outer_planes_before_relaxing": "XeF₂, XeF₂ at 2.9 Å", "on_the_relaxed_bare_face": "each element's outermost atom lies at a depth of 0.0 Å for F and 0.0 Å for Xe", "note": "The lattice lengths are the unstrained crystal's, and the bare levels the strained film's.", "hse06_gap_eV": 3.88, "r2scan_rvv10_gap_without_spin_orbit_coupling_eV": 2.94, "spin_orbit_coupling_included": true, "bare_ionisation_energy_eV": 7.86, "bare_electron_affinity_eV": 3.99}, "fit": "5 cells of XeF₂(110) on 7 of GeSb₂Te₄(0001), with [001] along [10-10], in 110.0 Å² and 203 atoms; the film is strained by +5.0% and +2.5% in the plane and −1.6% along its normal", "values": {"valence_offset_eV": -3.29, "conduction_offset_eV": 0.46, "work_of_separation_J_per_m2": 0.2, "shortest_distance_across_A": 3.4, "interface_dipole_eV": -0.02, "alignment": "straddling (type I), with the lower conduction edge in GeSb₂Te₄ and the higher valence edge in GeSb₂Te₄"}, "standard_errors": {"valence_offset_eV": 0.2, "conduction_offset_eV": 0.2, "interface_dipole_eV": 0.2}, "definitions": {"valence_offset_eV": "The film's valence edge less the substrate's.", "conduction_offset_eV": "The film's conduction edge less the substrate's.", "work_of_separation_J_per_m2": "The energy to part the interface into two relaxed slabs, with the film still strained.", "shortest_distance_across_A": "The shortest distance between an atom of the substrate and one of the film.", "interface_dipole_eV": "How far joining raises the film's levels against the substrate's, from where a common vacuum level puts them.", "standard_errors": "Rough allowances for tied endings, a field in a slab, charge in r²SCAN's bands or a semimetal's gap on the k-mesh. They aren't statistical, and leave out the method's own error."}, "search": ["the learned potential PET-MAD, with D3's dispersion, relaxed 32 placings, and has a work of separation of 0.35 J/m² for this one", "GeSb₂Te₄ ends, before relaxing and in one cell of its face, in Te, Sb at 1.7 Å", "XeF₂ ends, before relaxing and in one cell of its face, in XeF₂, XeF₂ at 2.9 Å"], "other_endings": [], "bonding": "shortest distance across 3.40 Å (F–Te, the film's atom first); contacts within 1.17 times their covalent radii and 0.7 Å of both atoms' shortest: none", "structure": {"cell_A": [[0.0, 7.378, 0.0], [-14.909, -3.689, 0.0], [0.0, 0.0, 60.48]], "symbols": "Te Sb Te Ge Te Sb Te Te Sb Te Ge Te Sb Te Te Sb Te Ge Te Sb Te Te Sb Te Ge Te Sb Te Te Sb Te Ge Te Sb Te Te Sb Te Ge Te Sb Te Te Sb Te Ge Te Sb Te Te Sb Te Ge Te Sb Te Te Sb Te Ge Te Sb Te Te Sb Te Ge Te Sb Te Te Sb Te Ge Te Sb Te Te Sb Te Ge Te Sb Te Te Sb Te Ge Te Sb Te Te Sb Te Ge Te Sb Te Xe F F Xe F F Xe F F Xe F F Xe F F Xe F F Xe F F Xe F F Xe F F Xe F F Xe F F Xe F F Xe F F Xe F F Xe F F Xe F F Xe F F Xe F F Xe F F Xe F F Xe F F Xe F F Xe F F Xe F F Xe F F Xe F F Xe F F Xe F F Xe F F Xe F F Xe F F Xe F F Xe F F Xe F F Xe F F", "substrate_atoms": 98, "positions_from_the_learned_potential_A": [[-12.78, 2.46, 7.62], [-10.64, 1.23, 9.32], [-12.78, 0.0, 11.33], [-12.78, 2.46, 12.99], [-10.65, 1.23, 14.68], [-10.65, 3.69, 16.69], [-12.78, 2.46, 18.39], [-10.65, 1.23, 21.34], [-12.78, 0.0, 23.04], [-12.78, 2.46, 25.05], [-10.65, 1.23, 26.74], [-10.65, 3.68, 28.35], [-12.78, 2.43, 30.4], [-10.65, 1.17, 32.09], [-8.52, 2.46, 7.62], [-6.38, 1.23, 9.32], [-8.52, 0.0, 11.33], [-8.52, 2.46, 12.99], [-6.39, 1.23, 14.68], [-6.39, 3.69, 16.69], [-8.52, 2.46, 18.39], [-6.39, 1.23, 21.34], [-8.52, 0.0, 23.04], [-8.52, 2.46, 25.05], [-6.39, 1.23, 26.74], [-6.4, 3.7, 28.37], [-8.53, 2.43, 30.4], [-6.4, 1.25, 32.11], [-10.65, -1.23, 7.62], [-8.51, 4.92, 9.32], [-10.65, 3.69, 11.33], [-10.65, -1.23, 12.99], [-8.52, 4.92, 14.68], [-8.52, -0.0, 16.69], [-10.65, -1.23, 18.39], [-8.52, 4.92, 21.34], [-10.65, 3.69, 23.04], [-10.65, -1.23, 25.05], [-8.52, 4.92, 26.74], [-8.52, -0.0, 28.36], [-10.65, -1.27, 30.39], [-8.55, 4.89, 32.09], [-4.26, 2.46, 7.62], [-2.12, 1.23, 9.32], [-4.26, 0.0, 11.33], [-4.26, 2.46, 12.99], [-2.13, 1.23, 14.68], [-2.13, 3.69, 16.69], [-4.26, 2.46, 18.39], [-2.13, 1.23, 21.34], [-4.26, 0.0, 23.04], [-4.26, 2.46, 25.05], [-2.13, 1.23, 26.74], [-2.13, 3.71, 28.38], [-4.26, 2.49, 30.42], [-2.15, 1.29, 32.12], [-6.39, -1.23, 7.62], [-4.25, 4.92, 9.32], [-6.39, 3.69, 11.33], [-6.39, -1.23, 12.99], [-4.26, 4.92, 14.68], [-4.26, -0.0, 16.69], [-6.39, -1.23, 18.39], [-4.26, 4.92, 21.34], [-6.39, 3.69, 23.04], [-6.39, -1.23, 25.05], [-4.26, 4.92, 26.74], [-4.26, 0.02, 28.38], [-6.39, -1.22, 30.42], [-4.25, 4.98, 32.12], [-14.91, -1.23, 7.62], [-12.77, -2.46, 9.32], [-14.91, -3.69, 11.33], [-14.91, -1.23, 12.99], [-12.78, -2.46, 14.68], [-12.78, -0.0, 16.69], [-14.91, -1.23, 18.39], [-12.78, -2.46, 21.34], [-14.91, -3.69, 23.04], [-14.91, -1.23, 25.05], [-12.78, -2.46, 26.74], [-12.78, -0.0, 28.36], [-0.0, 2.46, 30.42], [-12.76, -2.49, 32.09], [-2.13, 6.15, 7.62], [-14.9, 1.23, 9.32], [-2.13, 3.69, 11.33], [-2.13, 6.15, 12.99], [-0.0, 4.92, 14.68], [-0.0, 7.38, 16.69], [-2.13, 6.15, 18.39], [-0.0, 4.92, 21.34], [-2.13, 3.69, 23.04], [-2.13, 6.15, 25.05], [-0.0, 4.92, 26.74], [-14.9, -3.68, 28.37], [-2.13, 6.18, 30.42], [-14.91, 1.25, 32.1], [-13.64, -0.72, 52.8], [-13.65, 1.31, 52.81], [-13.64, -2.74, 52.86], [-13.64, 2.97, 49.85], [-13.65, -2.37, 49.88], [-13.64, 0.94, 49.86], [-13.65, -0.7, 46.92], [-13.59, 1.32, 46.91], [-13.71, -2.73, 46.91], [-13.65, 2.99, 44.06], [-13.59, -2.37, 44.05], [-13.71, 0.96, 44.05], [-13.65, -0.7, 41.2], [-13.59, 1.32, 41.19], [-13.71, -2.73, 41.19], [-13.64, 3.0, 38.27], [-13.65, -2.35, 38.24], [-13.64, 0.96, 38.23], [-1.74, 6.57, 35.37], [-13.65, 1.38, 35.32], [-13.66, -2.7, 35.33], [-10.66, 2.97, 52.8], [-10.66, -2.38, 52.81], [-10.66, 0.95, 52.86], [-10.66, -0.72, 49.85], [-10.66, 1.31, 49.88], [-10.66, 4.63, 49.86], [-10.66, 2.99, 46.92], [-10.61, -2.37, 46.91], [-10.72, 0.96, 46.91], [-10.66, -0.7, 44.06], [-10.61, 1.32, 44.05], [-10.72, 4.65, 44.05], [-10.66, 2.99, 41.2], [-10.61, -2.37, 41.19], [-10.72, 0.96, 41.19], [-10.66, -0.65, 38.27], [-10.66, 1.39, 38.27], [-10.66, 4.7, 38.2], [-13.65, -0.66, 35.41], [-10.66, -2.23, 35.22], [-10.65, 1.08, 35.41], [-7.68, -0.72, 52.8], [-7.68, 1.31, 52.81], [-7.68, 4.64, 52.86], [-7.68, 2.97, 49.85], [-7.68, 5.0, 49.88], [-7.68, 0.94, 49.86], [-7.68, -0.7, 46.92], [-7.63, 1.32, 46.91], [-7.74, 4.65, 46.91], [-7.68, 2.99, 44.06], [-7.63, 5.01, 44.05], [-7.74, 0.96, 44.05], [-7.68, -0.7, 41.2], [-7.63, 1.32, 41.19], [-7.74, 4.65, 41.19], [-7.67, 3.0, 38.27], [-7.67, 5.03, 38.24], [-7.68, 0.96, 38.23], [-10.65, 3.12, 35.4], [-7.69, 1.38, 35.31], [-7.66, 4.68, 35.33], [-4.7, 2.97, 52.8], [-4.7, 5.0, 52.81], [-4.7, 0.95, 52.86], [-4.7, -0.72, 49.85], [-4.7, 1.31, 49.88], [-4.7, 4.63, 49.86], [-4.7, 2.99, 46.92], [-4.64, 5.01, 46.91], [-4.76, 0.96, 46.91], [-4.7, -0.7, 44.06], [-4.64, 1.32, 44.05], [-4.76, 4.65, 44.05], [-4.7, 2.99, 41.2], [-4.64, 5.01, 41.19], [-4.76, 0.96, 41.19], [-4.69, -0.77, 38.27], [-4.69, 1.27, 38.18], [-4.69, 4.58, 38.27], [-7.67, -0.66, 35.41], [-4.68, 4.91, 35.42], [-4.68, 0.84, 35.18], [-1.71, 6.66, 52.8], [-1.72, 1.31, 52.81], [-1.72, 4.64, 52.86], [-1.72, 2.97, 49.85], [-1.72, 5.0, 49.88], [-1.72, 0.94, 49.86], [-1.72, 6.68, 46.92], [-1.66, 1.32, 46.91], [-1.78, 4.65, 46.91], [-1.72, 2.99, 44.06], [-1.66, 5.01, 44.05], [-1.78, 0.96, 44.05], [-1.72, 6.68, 41.2], [-1.66, 1.32, 41.19], [-1.78, 4.65, 41.19], [-1.71, 2.92, 38.27], [-1.71, 4.96, 38.18], [-1.71, 0.89, 38.27], [-4.68, 2.88, 35.38], [-1.74, 1.22, 35.41], [-1.74, 4.53, 35.17]], "relaxed_positions_A": [[-12.78, 2.46, 7.62], [-10.64, 1.23, 9.32], [-12.78, 0.0, 11.33], [-12.78, 2.46, 12.99], [-10.65, 1.23, 14.68], [-10.65, 3.69, 16.69], [-12.78, 2.46, 18.39], [-10.65, 1.23, 21.34], [-12.78, 0.0, 23.04], [-12.78, 2.46, 25.05], [-10.65, 1.23, 26.74], [-10.65, 3.69, 28.39], [-12.78, 2.44, 30.4], [-10.65, 1.2, 32.08], [-8.52, 2.46, 7.62], [-6.38, 1.23, 9.32], [-8.52, 0.0, 11.33], [-8.52, 2.46, 12.99], [-6.39, 1.23, 14.68], [-6.39, 3.69, 16.69], [-8.52, 2.46, 18.39], [-6.39, 1.23, 21.34], [-8.52, 0.0, 23.04], [-8.52, 2.46, 25.05], [-6.39, 1.23, 26.74], [-6.39, 3.7, 28.41], [-8.52, 2.45, 30.4], [-6.4, 1.26, 32.11], [-10.65, -1.23, 7.62], [-8.51, 4.92, 9.32], [-10.65, 3.69, 11.33], [-10.65, -1.23, 12.99], [-8.52, 4.92, 14.68], [-8.52, 0.0, 16.69], [-10.65, -1.23, 18.39], [-8.52, 4.92, 21.34], [-10.65, 3.69, 23.04], [-10.65, -1.23, 25.05], [-8.52, 4.92, 26.74], [-8.52, 0.0, 28.4], [-10.65, -1.26, 30.39], [-8.54, 4.91, 32.09], [-4.26, 2.46, 7.62], [-2.12, 1.23, 9.32], [-4.26, 0.0, 11.33], [-4.26, 2.46, 12.99], [-2.13, 1.23, 14.68], [-2.13, 3.69, 16.69], [-4.26, 2.46, 18.39], [-2.13, 1.23, 21.34], [-4.26, 0.0, 23.04], [-4.26, 2.46, 25.05], [-2.13, 1.23, 26.74], [-2.13, 3.7, 28.43], [-4.27, 2.49, 30.42], [-2.13, 1.28, 32.11], [-6.39, -1.23, 7.62], [-4.25, 4.92, 9.32], [-6.39, 3.69, 11.33], [-6.39, -1.23, 12.99], [-4.26, 4.92, 14.68], [-4.26, 0.0, 16.69], [-6.39, -1.23, 18.39], [-4.26, 4.92, 21.34], [-6.39, 3.69, 23.04], [-6.39, -1.23, 25.05], [-4.26, 4.92, 26.74], [-4.26, 0.02, 28.42], [-6.4, -1.21, 30.41], [-4.26, 4.98, 32.1], [-14.91, -1.23, 7.62], [-12.77, -2.46, 9.32], [-14.91, -3.69, 11.33], [-14.91, -1.23, 12.99], [-12.78, -2.46, 14.68], [-12.78, 0.0, 16.69], [-14.91, -1.23, 18.39], [-12.78, -2.46, 21.34], [-14.91, -3.69, 23.04], [-14.91, -1.23, 25.05], [-12.78, -2.46, 26.74], [-12.78, 0.0, 28.4], [0.01, 2.47, 30.41], [-12.76, -2.47, 32.09], [-2.13, 6.15, 7.62], [-14.9, 1.23, 9.32], [-2.13, 3.69, 11.33], [-2.13, 6.15, 12.99], [0.0, 4.92, 14.68], [0.0, 7.38, 16.69], [-2.13, 6.15, 18.39], [0.0, 4.92, 21.34], [-2.13, 3.69, 23.04], [-2.13, 6.15, 25.05], [0.0, 4.92, 26.74], [-14.91, -3.68, 28.41], [-2.12, 6.18, 30.42], [-14.9, 1.26, 32.11], [-13.64, -0.72, 52.78], [-13.64, 1.31, 52.79], [-13.64, -2.74, 52.84], [-13.64, 2.97, 49.83], [-13.64, -2.38, 49.86], [-13.64, 0.94, 49.84], [-13.64, -0.7, 46.9], [-13.59, 1.32, 46.89], [-13.7, -2.73, 46.89], [-13.64, 2.98, 44.04], [-13.59, -2.37, 44.03], [-13.7, 0.96, 44.03], [-13.64, -0.7, 41.17], [-13.59, 1.32, 41.17], [-13.7, -2.73, 41.17], [-13.65, 3.01, 38.28], [-13.66, -2.36, 38.29], [-13.65, 0.99, 38.28], [-1.74, 6.61, 35.42], [-13.65, 1.34, 35.42], [-13.65, -2.69, 35.44], [-10.66, 2.97, 52.78], [-10.66, -2.38, 52.79], [-10.66, 0.95, 52.84], [-10.66, -0.72, 49.83], [-10.66, 1.31, 49.86], [-10.66, 4.63, 49.84], [-10.66, 2.98, 46.9], [-10.6, -2.37, 46.89], [-10.72, 0.96, 46.89], [-10.66, -0.7, 44.04], [-10.6, 1.32, 44.03], [-10.72, 4.65, 44.03], [-10.66, 2.98, 41.17], [-10.6, -2.37, 41.17], [-10.72, 0.96, 41.17], [-10.65, -0.65, 38.28], [-10.65, 1.37, 38.32], [-10.66, 4.72, 38.26], [-13.64, -0.68, 35.44], [-10.66, -2.26, 35.34], [-10.66, 1.09, 35.48], [-7.68, -0.72, 52.78], [-7.68, 1.31, 52.79], [-7.68, 4.64, 52.84], [-7.68, 2.97, 49.83], [-7.68, 5.0, 49.86], [-7.68, 0.94, 49.84], [-7.68, -0.7, 46.9], [-7.62, 1.32, 46.89], [-7.74, 4.65, 46.89], [-7.68, 2.98, 44.04], [-7.62, 5.01, 44.03], [-7.74, 0.96, 44.03], [-7.68, -0.7, 41.17], [-7.62, 1.32, 41.17], [-7.74, 4.65, 41.17], [-7.68, 3.0, 38.28], [-7.68, 5.02, 38.3], [-7.7, 0.99, 38.27], [-10.66, 3.1, 35.43], [-7.69, 1.34, 35.41], [-7.68, 4.69, 35.44], [-4.69, 2.97, 52.78], [-4.7, 5.0, 52.79], [-4.69, 0.95, 52.84], [-4.7, -0.72, 49.83], [-4.7, 1.31, 49.86], [-4.7, 4.63, 49.84], [-4.7, 2.98, 46.9], [-4.64, 5.01, 46.89], [-4.76, 0.96, 46.89], [-4.7, -0.7, 44.04], [-4.64, 1.32, 44.03], [-4.76, 4.65, 44.03], [-4.7, 2.98, 41.17], [-4.64, 5.01, 41.17], [-4.76, 0.96, 41.17], [-4.7, -0.74, 38.29], [-4.69, 1.27, 38.26], [-4.7, 4.62, 38.33], [-7.69, -0.67, 35.44], [-4.68, 4.93, 35.49], [-4.69, 0.9, 35.32], [-1.71, 6.66, 52.78], [-1.72, 1.31, 52.79], [-1.71, 4.64, 52.84], [-1.71, 2.97, 49.83], [-1.72, 5.0, 49.86], [-1.71, 0.94, 49.84], [-1.72, 6.67, 46.9], [-1.66, 1.32, 46.89], [-1.78, 4.65, 46.89], [-1.72, 2.98, 44.04], [-1.66, 5.01, 44.03], [-1.78, 0.96, 44.03], [-1.72, 6.67, 41.17], [-1.66, 1.32, 41.17], [-1.78, 4.65, 41.17], [-1.72, 2.95, 38.28], [-1.72, 4.97, 38.24], [-1.72, 0.94, 38.31], [-4.68, 2.91, 35.43], [-1.73, 1.24, 35.49], [-1.74, 4.59, 35.31]], "largest_force_eV_per_A": 0.059}, "notes_on_the_results": {"warnings": ["Spin–orbit coupling may close or invert GeSb₂Te₄'s gap, so its edges may be out by a few tenths of an eV.", "In r²SCAN's narrower gaps the two crystals' bands overlap, so charge that passes between them may make the offsets too small.", "XeF₂ relaxed to a volume 9% under that of the measured structure from which it started.", "The comparison with measurements had no search of the whole zone, and took every spin–orbit shift from r²SCAN, so it doesn't test how the edges of GeSb₂Te₄ are found here."]}, "run_times": ["structure search with the learned potential PET-MAD and D3 (203 atoms): 975 s on 16 vCPUs (AMD EPYC).", "r²SCAN+rVV10 potentials and edges of a bulk crystal in our DFT code, 2 runs (3 to 7 atoms): 5 to 18 s each on 16 vCPUs (AMD EPYC, Intel Xeon).", "HSE06 band edges of a bulk crystal in our DFT code, 2 runs (3 to 7 atoms): 7 to 31 s each on 16 vCPUs (AMD EPYC).", "r²SCAN+rVV10 relaxation of a slab in our DFT code, 3 runs (98 to 203 atoms): 183 to 1,001 s each on 16 vCPUs (Intel Xeon).", "r²SCAN+rVV10 single point of a slab in our DFT code, 3 runs (98 to 203 atoms): 65 to 618 s each on 16 vCPUs (Intel Xeon).", "HSE06 band edges of GeSb₂Te₄, at listed points and over the zone, in our DFT code (7 atoms): 35 s on 16 vCPUs (Intel Xeon).", "HSE06 band edges of GeSb₂Te₄ over the zone, without and with spin–orbit coupling, each started from r²SCAN, in our DFT code (7 atoms): 131 s on 16 vCPUs (Intel Xeon).", "HSE06 band edges of XeF₂, at listed points and over the zone, in our DFT code (3 atoms): 11 s on 16 vCPUs (AMD EPYC)."]}